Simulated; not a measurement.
{"material": "amorphous Ge₂₆As₅Te₄₄Se₂₅", "nominal_atomic_percent": {"As": 5.0, "Ge": 26.0, "Se": 25.0, "Te": 44.0}, "how_its_cells_were_made": "A learned potential (a NEP) cooled 6 melts of about 100 atoms (starting temperature 1200 K) at 0.7 K/ps, under 0.3 GPa, and another, PET-MAD, annealed them. VASP, in r²SCAN+rVV10 without spin, then relaxed each glass's atoms and volume at 0 K. The melts were cooled under a load, which was chosen to bring six trial glasses near their measured densities. So fast a quench leaves more disorder than a real glass has, and the composition may really crystallise or unmix.", "cell": "Number 1 of 6. One cell's values scatter about the glass's.", "atoms_in_the_cell": {"As": 4, "Ge": 26, "Se": 25, "Te": 44}, "structure": {"method": "A learned potential's quench, last relaxed in r²SCAN+rVV10 by our DFT code.", "cubic_cell_side_angstrom": 14.844, "positions_angstrom": {"As": [[3.52, 9.35, 1.79], [9.04, 5.93, 4.38], [13.98, 0.07, 9.72], [11.07, 13.58, 7.29]], "Ge": [[3.29, 0.45, 2.02], [12.29, 5.84, 5.55], [11.73, 8.99, 4.16], [6.52, 1.66, 1.19], [9.9, 11.95, 10.6], [5.16, 6.84, 9.88], [0.34, 8.22, 0.19], [8.18, 3.43, 13.96], [6.0, 2.38, 10.69], [6.23, 9.96, 11.43], [5.74, 4.92, 7.59], [9.01, 10.17, 13.65], [14.16, 8.13, 11.59], [3.39, 12.1, 4.31], [12.32, 14.61, 2.44], [0.01, 3.38, 6.04], [4.79, 7.16, 4.89], [13.05, 0.59, 13.61], [2.18, 4.68, 4.11], [3.85, 14.54, 10.37], [12.65, 3.9, 9.31], [11.49, 0.14, 9.29], [2.6, 12.82, 8.09], [8.09, 8.22, 4.11], [3.08, 7.67, 12.46], [1.87, 9.12, 3.63]], "Se": [[5.08, 14.71, 0.6], [9.91, 9.37, 0.82], [7.19, 6.45, 8.73], [1.15, 11.35, 4.02], [9.86, 4.91, 14.81], [6.16, 0.0, 10.86], [3.35, 12.22, 10.31], [2.33, 3.25, 6.16], [3.52, 14.48, 4.28], [10.02, 14.32, 11.05], [13.92, 5.06, 7.59], [6.31, 8.78, 5.62], [12.2, 13.75, 0.23], [3.65, 5.68, 8.45], [11.34, 2.01, 12.7], [3.13, 0.31, 8.17], [5.64, 4.96, 5.22], [4.99, 6.02, 12.08], [8.45, 1.18, 14.7], [7.0, 1.84, 3.49], [10.93, 10.8, 12.39], [4.82, 11.17, 2.64], [14.5, 4.39, 3.97], [4.46, 9.11, 10.01], [9.92, 5.98, 6.58]], "Te": [[2.42, 7.7, 5.79], [14.7, 2.56, 10.35], [4.24, 11.4, 6.67], [7.73, 8.17, 12.56], [12.18, 4.2, 13.82], [7.57, 8.31, 1.51], [9.6, 10.02, 5.18], [8.52, 14.18, 7.54], [5.97, 4.04, 0.35], [1.13, 14.24, 0.84], [1.18, 6.42, 10.81], [0.74, 9.73, 8.68], [13.38, 8.36, 6.01], [11.38, 11.32, 8.54], [11.32, 2.14, 2.51], [14.79, 14.83, 3.36], [13.56, 1.08, 6.14], [3.77, 3.24, 11.79], [7.48, 11.44, 9.71], [6.24, 2.46, 8.07], [11.24, 5.77, 10.54], [14.7, 2.2, 0.1], [0.61, 4.33, 12.87], [0.8, 10.29, 11.57], [7.31, 13.11, 5.31], [14.65, 7.82, 2.68], [12.83, 10.73, 2.57], [11.04, 12.69, 3.66], [3.05, 2.99, 2.03], [11.08, 6.74, 2.89], [12.93, 7.64, 13.85], [10.61, 2.48, 8.53], [0.04, 12.26, 7.93], [13.95, 13.63, 11.97], [8.48, 14.55, 3.3], [12.53, 7.98, 9.57], [5.12, 11.26, 13.4], [7.57, 12.34, 13.89], [2.01, 6.13, 14.68], [2.42, 0.79, 12.19], [0.97, 10.66, 14.59], [4.75, 7.05, 2.31], [8.16, 3.67, 11.39], [11.18, 2.23, 5.3]]}}, "density": {"method": "The volume that VASP's r²SCAN+rVV10 gave after the learned potential's quench.", "known_error": "It was about 4% under the measured density in 32 chalcogenide glasses and films.", "g_per_cm3": 4.96}, "thermal_conductivity": {"method": "Calculated by the harmonic theory of Allen and Feldman, in r²SCAN+rVV10 without spin, by our plane-wave PAW DFT code. That relaxed the cell's atoms again at its volume, to 0.003 eV/Å, and found its force constants by perturbation theory, at 300 eV and Γ. They were interpolated to 4×4×4 wavevectors. The long-ranged forces of the Born charges are left out in this cell, where the filled and empty levels at that k-point, which may be a defect's, lie within 0.5 eV, and the levels there are smeared by 0.05 eV. A mode's diffusivity sums its couplings to the others by the heat flux, and we gave that sum's delta function a Gaussian's standard deviation of 0.33 meV, which is four spacings of the lower half of the modes. The modes have Bose–Einstein statistics, and the structure is frozen at every temperature. Anharmonicity, the long free paths of sound waves, any electrons' heat and a film's interfaces are left out.", "known_error": "It usually reads low, and it failed its check on changes. For about 35 chalcogenide glasses and films at room temperature, it gave a median of about 0.75 of the measured value, and 0.6 to 1.15 for eight in ten. Most bulk selenides read about 0.7, as did Ge₂Sb₂Te₅, the best-measured film, while one laboratory's films and two Te-rich glasses mostly read high. It followed the changes among bulk Ge–Ga–Se glasses, but among like tellurides it did worse than assuming none. Other temperatures are unchecked, and many such glasses soften or crystallise below 600 K.", "at_300_k_w_per_m_k": 0.128, "along_x_y_and_z_at_300_k_w_per_m_k": [0.121, 0.128, 0.136], "by_temperature_w_per_m_k": {"100 K": 0.121, "150 K": 0.125, "200 K": 0.127, "250 K": 0.128, "300 K": 0.128, "400 K": 0.129, "500 K": 0.129, "600 K": 0.129}}, "run_times": ["r²SCAN+rVV10 relaxation, perturbation theory and Allen–Feldman sums in our DFT code (99 atoms): 1,190 s on 16 vCPUs (AMD EPYC)."]}